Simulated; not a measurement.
{"formula": "Zr3NiIrCuAl3", "space_group": "P-6", "property": "Mössbauer parameters", "of": {"nucleus": "193Ir"}, "method": {"name": "r²SCAN", "program": "dft", "known_error": "These runs use's own PAW data, which differ from the ground state's."}, "notes": ["Spin–orbit coupling is left out, which can move the gradients at and beside Ir. In our tests it moved some heavy elements' by next to nothing, and Bi's in Bi₂Se₃ by over half."], "structure": {"cell": {"a": 6.979, "c": 3.541}, "sites": [["Zr", "3j", 0.0032, 0.4053, 0], ["Ni", "1a", 0, 0, 0], ["Ir", "1d", "1/3", "2/3", 0.5], ["Cu", "1f", "2/3", "1/3", 0.5], ["Al", "3k", 0.246, 0.2427, 0.5]], "relaxed_in": "r²SCAN", "starting_structure": "a calculated one from the Open Quantum Materials Database"}, "values": {"sites": {"Ir": {"isomer_shift_mm_per_s": 2.11, "quadrupole_splitting_mm_per_s": 7.5, "Vzz_1e21_V_per_m2": 48.7, "asymmetry": 0, "Vzz_axis": "along c"}}}, "ground_state": {"method": "r²SCAN", "program": "dft", "energy_above_hull_meV_per_atom": 3, "magnetic_order": "none"}, "notes_on_the_results": {"notes": ["The parameters are for atoms at rest. Velocities are for the γ ray of 73 keV. The splitting has the sign of eQVzz, for the ground level's tabulated quadrupole moment Q of +751 mb (Stone, IAEA, INDC(NDS)-0833, 2021).", "By Löwdin's projections in the DFT code, Ir's d orbitals hold 7.99 electrons, and dxy + dx²−y² − (dxz + dyz)/2 − dz² is −0.01, with z along the axis of Vzz. These counts move charge from anions to cations, so they compare only between sites with like neighbours, and to about 0.03 electron. A positive imbalance makes Vzz more positive, but uneven p orbitals, which aren't counted, often outweigh it.", "The isomer shift is against Ir metal, from the density at the nucleus by a straight line that is fitted to the measured shifts of 7 sites. So few sites make the known error itself unsure, and five of them are complex ions, which we calculated in salts of our own choice."]}, "run_times": {"this_property": ["r²SCAN single point with electric field gradients (9 atoms, 3,312 k-points): 91 s on 4 vCPUs (Intel Xeon).", "r²SCAN single point with electric field gradients on a coarser k-mesh as a check (9 atoms, 1,458 k-points): 66 s on 4 vCPUs (Intel Xeon).", "r²SCAN single point (9 atoms, 686 k-points): 29 s on 4 vCPUs (AMD EPYC).", "Together these used 12 vCPU-minutes."]}}